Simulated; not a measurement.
{"formula": "CsNaFeBr4", "space_group": "P-1", "property": "effective masses", "method": {"name": "r²SCAN+U+rVV10 without spin–orbit coupling or phonons, as the bare bands' conductivity masses, averaged over each edge's carriers at 300 K", "program": "The DFT code and BoltzTraP2 26.3.1"}, "notes": ["A carrier's mass is the harmonic mean over directions.", "The distance to the next band is the least at one k-point, among the states within 0.1 eV of the edge.", "The moments are held in their order, which a real crystal may have lost at 300 K. Another order, even of nearly the same energy, can halve or double a heavy mass.", "Values are capped at 50 mₑ. A heavier mass is only rough, and the interpolation's noise can make it far too light.", "These masses can depend strongly on the U, and with the same U two codes differed by a quarter in one of our tests. Real carriers in such a crystal may hop as small polarons, which are left out.", "Coordinates of k are in the reciprocal axes of the conventional cell.", "The remaining notes are on the crystal's structure and ground state.", "In our tests on five chlorides and bromides, the gap in r²SCAN with a U was up to 1.5 eV too narrow.", "r²SCAN+U+rVV10 can choose the wrong magnetic order, or give one to a crystal that really has none.", "With a U, an order of the d orbitals can distort a crystal far more than it really does."], "caution": "Some of these results are doubtful; see the notes after them.", "values": {"electron_mass_mₑ": "over 50", "electron_masses_by_direction_mₑ": {"at 24° from [1−11]": "over 50", "at 8° from [111]": "over 50", "at 16° from a": "over 50"}, "electron_density_of_states_mass_mₑ": 22, "effective_density_of_conduction_states_at_300_K_per_cm3": 2.5e+21, "conduction_bottom_at": "Γ", "distance_to_the_next_conduction_band_of_its_spin_eV": 0.26, "hole_mass_mₑ": 8.0, "hole_masses_by_direction_mₑ": {"at 23° from [110]": 4.8, "at 18° from [1−10]": 6.1, "normal to the ab plane": "over 50"}, "hole_density_of_states_mass_mₑ": 7.2, "effective_density_of_valence_states_at_300_K_per_cm3": 4.8e+20, "valence_top_at": "zone-boundary point k = (0.5, −0.5, 0)", "distance_to_the_next_valence_band_of_its_spin_eV": 0.45}, "structure": {"cell": {"a": 6.767, "b": 7.468, "c": 9.678, "alpha": 90.72, "beta": 108.8, "gamma": 90.29}, "sites": [["Cs", "2i", 0.2438, 0.2548, 0.0622], ["Na", "2i", 0.1918, 0.2505, 0.535], ["Fe", "2i", 0.2179, 0.7542, 0.3223], ["Br", "2i", 0.0312, 0.5013, 0.7127], ["Br", "2i", 0.0332, 0.9964, 0.7155], ["Br", "2i", 0.364, 0.7566, 0.1223], ["Br", "2i", 0.4564, 0.7496, 0.5693]], "relaxed_in": "r²SCAN+U+rVV10 (U = 2.5 eV on Fe)", "starting_structure": "a calculated one from the Alexandria database"}, "ground_state": {"method": "r²SCAN+U+rVV10", "program": "dft", "energy_above_hull_meV_per_atom": 68, "magnetic_order": "antiferromagnetic"}, "notes_on_the_results": {"notes": ["Electrons, whose edge lies at Γ: 180 mₑ at 24° from [1−11], 350 at 8° from [111] and 520 at 16° from a, with a harmonic mean of 290. Their density-of-states mass, with all bands and valleys, is 21.7 mₑ. At the edge's own wavevector, the next band of its spin lies 0.28 eV higher. Among the states within 0.1 eV of the edge, that vertical distance falls to about 0.26 eV.", "Holes, whose edge lies at the zone-boundary point k = (0.5, −0.5, 0): 4.75 mₑ at 23° from [110], 6.09 at 18° from [1−10] and 1000 normal to the ab plane, with a harmonic mean of 7.99. Their density-of-states mass, with all bands and valleys, is 7.18 mₑ. At the edge's own wavevector, the next band of its spin lies 0.96 eV lower. Among the states within 0.1 eV of the edge, that vertical distance falls to about 0.45 eV.", "HSE06 puts the conduction bottom at zone-boundary point k = (0, 0.5, −0.5), so the electrons' masses may differ from these.", "The remaining notes are on the crystal's structure and ground state.", "The crystal's relaxation began in space group P2_1/m with 14 atoms in the primitive cell, and didn't keep that symmetry."], "on_the_method": {"known_error": "We have no test on magnets or on bands as narrow as its electrons' and holes', whose masses depend strongly on the functional and the U, and whose real carriers often hop as small polarons."}}, "run_times": {"this_property": ["r²SCAN+U+rVV10 single point with band energies, 4 runs (14 atoms, 90 k-points, spin-polarised): from 89 s (bands at 150 k-points) to 4.1 min (bands at 320 k-points) on 16 vCPUs (Intel Xeon), summing to 9.5 min.", "BoltzTraP2, band interpolation and Boltzmann transport (14 atoms, 8 bands, 171 irreducible k-points): 6 s on 4 vCPUs (AMD EPYC).", "Together these used 2.5 vCPU-hours."]}}